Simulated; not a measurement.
{"formula": "Sc2PtGe2", "space_group": "C2/m", "property": "band gap", "method": {"name": "HSE06, without phonons or spin–orbit coupling", "program": "our DFT code", "known_error": "In our tests HSE06 closed several narrow gaps, of up to 0.3 eV, and an optical one of 0.75 eV. A zero can also be false where the real crystal has a lower symmetry."}, "caution": "The crystal's structure or ground state is in some doubt; see the notes after the results.", "structure": {"cell": {"a": 9.974, "b": 4.168, "c": 9.803, "beta": 116.34}, "sites": [["Sc", "4i", 0.0056, 0, 0.3249], ["Sc", "4i", 0.1828, 0, 0.1108], ["Pt", "4i", 0.278, 0, 0.6674], ["Ge", "4i", 0.3597, 0, 0.4435], ["Ge", "4i", 0.4653, 0, 0.1112]], "relaxed_in": "r²SCAN", "starting_structure": "a guess, made by putting other elements into a structure that a learned potential had relaxed, and scaling its cell"}, "values": {"band_gap_eV": 0.0}, "ground_state": {"method": "r²SCAN", "program": "our DFT code", "energy_above_hull_meV_per_atom": 31, "band_gap_eV": 0.0, "band_gap_with_spin_orbit_eV": 0.0, "magnetic_order": "ferromagnetic", "kind_of_order_is_decided_in_this_method": false}, "repeats": [{"of": "relaxation and ground state", "report": ["VASP relaxed Sc₂PtGe₂ again in r²SCAN, from our DFT code's structure but with its own starting spins, with VASP's own PAW files and energies of the elements. Our DFT code's values are in brackets.", "It has space group C2/m, with a = 9.974 Å (9.974 Å), b = 4.164 Å (4.168 Å), c = 9.793 Å (9.803 Å), β = 116.25° (116.34°), and no atom shifted by more than 0.008 Å within the cell.", "Formation energy: −1.020 eV per atom (−1.016).", "Volume: 18.24 Å³ per atom (18.26).", "Gap in HSE06: 0.00 eV (0.00).", "Gap in r²SCAN: 0.00 eV (0.00).", "Net moment: 0.00 μB per formula unit (0.24).", "Largest site moment: 0.00 μB (0.10).", "Magnetism: no moments. No lower state came from starting with parallel spins.", "VASP's own search ended in a state without moments. Started from the ground state's state, it loses them."], "run_times": {"this_calculation": ["The learned potential PET-OMat, finite-difference Hessian to precondition DFT's relaxation, 5 runs (10 atoms): 8 to 10 s each on 4 vCPUs, summing to 43 s.", "Our DFT code, HSE06 single point with band energies (10 atoms, 25 k-points, bands at 2 k-points, spin-polarised): 21 s on 16 vCPUs (AMD EPYC)."]}}], "notes_on_the_results": {"notes": ["Neither spin has a gap at the Fermi level in HSE06.", "The remaining notes are on the crystal's structure and ground state.", "The magnetic order is undecided, since the lowest states are too close to rank with confidence. DFT often gives a metal weak moments that the real one lacks, so this one's may not be real."]}, "run_times": {"this_property": ["Our DFT code, HSE06 single point with band energies (10 atoms, 100 k-points, bands at 11 k-points, spin-polarised): 52 s on 16 vCPUs (AMD EPYC)."]}}